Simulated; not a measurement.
{"material": "PbNb3S6", "space_group": "P6_3/mcm (193)", "method": "Plane-wave PAW DFT in our DFT code, on a perfect, fully ordered crystal, which may really be disordered, or stable only at another pressure or temperature. The main method, r²SCAN, relaxed it at 0 K within its space group, and searched its primitive cell for a lower electronic or magnetic state. Its Fermi surface is in r²SCAN, PBEsol, LAK (the meta-GGA of Lebeda, Aschebrock and Kümmel), HSE06 and r²SCAN with spin–orbit coupling, all from that structure and any moments, with no further search. Spin–orbit coupling is left out unless it's named. The interpolated bands were cut into sheets at a row of energies, for a thermal mean at 295 K, and Chambers's formula was summed over the electrons' semiclassical orbits on them, without magnetic breakdown. Except in any section on phonons, the scattering isn't calculated. Every state is assumed to have either the same mean free path λ or the same relaxation time, whose size then cancels from the weak-field Hall coefficient. The Hall tensors for assumed scattering in r²SCAN, PBEsol, LAK, HSE06 and r²SCAN with spin–orbit coupling, at 295 and 0 K, and any bands' parts of them, come instead from further runs, in which our own code summed the weak-field limit of Chambers's formula over the sheets' triangles, with no orbits. Those sheets were cut at the usual accuracy.", "definitions": "The Hall tensor R is that of E = (R B) × J, and is negative for electrons. Its mean is a third of its trace. The Hall density is 1/|eR|, from that mean, and counts the carriers only for a single round pocket. ρλ is the resistivity times an equal path, and its mean is that of the mean conductivity. The Hall mobility is the size of the mean R over the mean resistivity, so in an anisotropic metal it mixes directions. It's left out where the anisotropy is extreme, or puts it above the mobility for every choice of axes. The ballistic conductance is per area of the named plane. x lies along a, y in the plane of a and b, and z at right angles to both.", "tests": "Our tests, as shares of a Hall tensor's largest component (or of 0.5e-10 m³/C, if that is more), for assumed scattering: in the main method, finer meshes and sheets moved about 4,000 metals' tensors at 0 K by a median 0.3%, about one in 100 by over 10%, and the worst by 56%. Our own sum over the triangles stands in for the orbits where the usual sheets failed, where ρλ differs over tenfold between directions, or where the tensors at 0 and 295 K lie very far apart. In PBEsol, VASP with BoltzTraP2 repeated 131 cells of up to 8 atoms within a median 2.5% for equal paths and 5% for equal times, though a tenth were over about 20% off, and the worst 73%. The finer settings moved the mean transverse magnetoresistance at 100 T nm by a median 0.3% of itself and up to 20%, where it's over 0.001%. HSE06's k-mesh is twice as coarse as the others', and neither it nor the phonons' meshes were tested.", "lab_check": "Our Hall coefficients missed their lab check, which was fixed beforehand for equal paths. In 15 nonmagnetic compounds at room temperature, two of them silicides and none an aluminide, the main method's differed from the measured ones by a median 59%, with one sign wrong, and 5 of 14 elements' signs were wrong too. For equal times the compounds' differed by 57%, with no sign wrong. With the phonons' own scattering they differed by 39%, with no sign wrong, in the 14 that gave a value. Most of the measurements are of films or were read off figures, and three doubtful ones were left out. Other studies of three of our worst misses, which we looked for only afterwards, differ from those used by up to tenfold and lie nearer to ours, so these figures may overstate our errors up to twofold.", "series": ["Crystals in P6_3/mcm with 2+4 Nb, 12 S and 2 X in the primitive cell: Hall coefficients"], "doubts": ["Some of these results are doubtful; see the notes after them."], "with_the_phonons'_scattering": "Its phonons weren't calculated, so its stability is unchecked too.", "Hall_coefficient_at_295_K_for_assumed_scattering_1e-10_m3_C": {"r²SCAN": {"equal_mean_free_paths": {"field along a": 8.48, "field along c": 16.3, "mean": 11.1}, "equal_relaxation_times": {"field along a": 4.92, "field along c": 14.7, "mean": 8.19}}, "PBEsol": {"equal_mean_free_paths": {"field along a": 8.71, "field along c": 16.0, "mean": 11.1}, "equal_relaxation_times": {"field along a": 5.77, "field along c": 14.7, "mean": 8.74}}, "LAK": {"equal_mean_free_paths": {"field along a": 8.25, "field along c": 16.5, "mean": 11.0}, "equal_relaxation_times": {"field along a": 5.15, "field along c": 14.8, "mean": 8.38}}, "HSE06": {"equal_mean_free_paths": {"field along a": 8.69, "field along c": 16.4, "mean": 11.3}, "equal_relaxation_times": {"field along a": 5.38, "field along c": 14.8, "mean": 8.51}}, "r²SCAN with spin–orbit coupling": {"equal_mean_free_paths": {"field along a": 8.71, "field along c": 16.5, "mean": 11.3}, "equal_relaxation_times": {"field along a": 6.4, "field along c": 14.8, "mean": 9.19}}}, "its_mean_for_equal_paths": {"sign": "All 5 methods with a value have it positive, though they share that assumption.", "range_across_methods_1e-10_m3_C": 0.3, "as_percent_of_their_mean_size": 2.7}, "from_that_mean": {"r²SCAN": {"sign": "as of holes", "Hall_density_1e22_per_cm3": 0.564, "Hall_density_per_atom": 0.124}, "PBEsol": {"sign": "as of holes", "Hall_density_1e22_per_cm3": 0.56, "Hall_density_per_atom": 0.123, "Hall_mobility_for_each_nm_of_path_cm2_V_s": 2.9}, "LAK": {"sign": "as of holes", "Hall_density_1e22_per_cm3": 0.567, "Hall_density_per_atom": 0.125}, "HSE06": {"sign": "as of holes", "Hall_density_1e22_per_cm3": 0.554, "Hall_density_per_atom": 0.122}, "r²SCAN with spin–orbit coupling": {"sign": "as of holes", "Hall_density_1e22_per_cm3": 0.553, "Hall_density_per_atom": 0.122}}, "by_band_in_r²SCAN_for_equal_paths": {"about": "The bands near the Fermi level, upwards in energy, but for those with next to no part. Two that a screw axis sticks together on a face of the zone count as one.", "bands": [{"percent_of_the_conductivity": 21.1, "part_of_the_mean_Hall_coefficient_1e-10_m3_C": 4.66}, {"percent_of_the_conductivity": 26.1, "part_of_the_mean_Hall_coefficient_1e-10_m3_C": 2.73}, {"percent_of_the_conductivity": 52.8, "part_of_the_mean_Hall_coefficient_1e-10_m3_C": 3.68}]}, "magnetoresistance": {"about": "The rise of the resistivity in a field, in % and to no finer than 0.001, for equal paths. It depends only on the field times the path. A mean is over fields and currents along x, y and z. These values have no lab check.", "transverse_mean": {"r²SCAN": {"100 T nm": 0.92, "1000 T nm": 30.0}, "PBEsol": {"100 T nm": 1.1, "1000 T nm": 32.0}, "LAK": {"100 T nm": 0.84, "1000 T nm": 29.0}, "HSE06": {"100 T nm": 0.98, "1000 T nm": 31.0}, "r²SCAN with spin–orbit coupling": {"100 T nm": 2.2, "1000 T nm": 64.0}}, "longitudinal_mean": {"r²SCAN": {"100 T nm": 0.18, "1000 T nm": 0.93}, "PBEsol": {"100 T nm": 0.21, "1000 T nm": 1.2}, "LAK": {"100 T nm": 0.14, "1000 T nm": 0.74}, "HSE06": {"100 T nm": 0.14, "1000 T nm": 0.68}, "r²SCAN with spin–orbit coupling": {"100 T nm": 0.059, "1000 T nm": 0.52}}, "in_r²SCAN_at_100_T_nm": {"field along x": {"current along x": 0.01, "current along y": 0.008, "current along z": 2.6}, "field along y": {"current along x": 0.008, "current along y": 0.01, "current along z": 2.7}, "field along z": {"current along x": 0.096, "current along y": 0.096, "current along z": 0.52}}}, "Fermi_surface": {"r²SCAN": {"rho_lambda_1e-16_ohm_m2": {"along a": 26.5, "along c": 592.0, "mean": 38.8}, "mean_speed_1e5_m_s": 3.67, "ballistic_conductance_1e15_S_m2": {"(0001)": 0.0496, "(10-10)": 0.243, "(11-20)": 0.243, "(10-11)": 0.23}}, "PBEsol": {"rho_lambda_1e-16_ohm_m2": {"along a": 26.3, "along c": 496.0, "mean": 38.5}, "mean_speed_1e5_m_s": 3.57, "ballistic_conductance_1e15_S_m2": {"(0001)": 0.054, "(10-10)": 0.244, "(11-20)": 0.245, "(10-11)": 0.232}}, "LAK": {"rho_lambda_1e-16_ohm_m2": {"along a": 26.7, "along c": 612.0, "mean": 39.1}, "mean_speed_1e5_m_s": 3.63, "ballistic_conductance_1e15_S_m2": {"(0001)": 0.0486, "(10-10)": 0.241, "(11-20)": 0.242, "(10-11)": 0.228}}, "HSE06": {"rho_lambda_1e-16_ohm_m2": {"along a": 26.6, "along c": 726.0, "mean": 39.1}, "mean_speed_1e5_m_s": 4.4, "ballistic_conductance_1e15_S_m2": {"(0001)": 0.0447, "(10-10)": 0.241, "(11-20)": 0.242, "(10-11)": 0.229}}, "r²SCAN with spin–orbit coupling": {"rho_lambda_1e-16_ohm_m2": {"along a": 26.6, "along c": 706.0, "mean": 39.2}, "mean_speed_1e5_m_s": 3.62, "ballistic_conductance_1e15_S_m2": {"(0001)": 0.0456, "(10-10)": 0.241, "(11-20)": 0.242, "(10-11)": 0.229}}}, "at_0_K": {"Hall_coefficient_1e-10_m3_C": {"r²SCAN": {"equal_mean_free_paths": {"field along a": 8.27, "field along c": 16.1, "mean": 10.9}, "equal_relaxation_times": {"field along a": 4.95, "field along c": 14.7, "mean": 8.2}}}, "largest_change_of_a_component_with_finer_meshes_and_sheets_in_r²SCAN": {"equal_mean_free_paths": {"1e-10_m3_C": 0.038, "percent_of_the_largest_component": 0.2}, "equal_relaxation_times": {"1e-10_m3_C": 0.01, "percent_of_the_largest_component": 0.1}}}, "copper_calculated_likewise": {"Hall_coefficient_at_295_K_1e-10_m3_C": {"with_the_phonons'_scattering": {"r²SCAN": -0.399, "PBEsol": -0.389, "RPBE": -0.477}, "equal_mean_free_paths": {"r²SCAN": -0.357, "PBEsol": -0.358, "LAK": -0.35, "HSE06": -0.375}, "equal_relaxation_times": {"r²SCAN": -0.452, "PBEsol": -0.453, "LAK": -0.444, "HSE06": -0.472}}, "transverse_magnetoresistance_at_100_T_nm_percent": {"r²SCAN": 0.027, "PBEsol": 0.027, "LAK": 0.027, "HSE06": 0.028}}, "structure_in_r²SCAN": {"conventional_cell": {"lengths_A": [5.8406, 5.8406, 14.8885], "angles_deg": [90.0, 90.0, 120.0]}, "primitive_vectors_A": [[5.8406, 0.0, 0.0], [-2.9203, 5.0581, 0.0], [0.0, 0.0, 14.8885]], "fractional_sites": [["Pb", 0.0, 0.0, 0.0], ["Pb", 0.0, 0.0, 0.5], ["Nb", 0.0, 0.0, 0.25], ["Nb", 0.0, 0.0, 0.75], ["Nb", 0.3333, 0.6667, 0.25], ["Nb", 0.6667, 0.3333, 0.75], ["Nb", 0.6667, 0.3333, 0.25], ["Nb", 0.3333, 0.6667, 0.75], ["S", 0.3359, 0.0, 0.1461], ["S", 0.0, 0.3359, 0.1461], ["S", 0.6641, 0.6641, 0.1461], ["S", 0.6641, 0.0, 0.6461], ["S", 0.0, 0.6641, 0.6461], ["S", 0.3359, 0.3359, 0.6461], ["S", 0.0, 0.3359, 0.3539], ["S", 0.3359, 0.0, 0.3539], ["S", 0.6641, 0.6641, 0.3539], ["S", 0.0, 0.6641, 0.8539], ["S", 0.6641, 0.0, 0.8539], ["S", 0.3359, 0.3359, 0.8539]]}, "notes_on_the_results": {"doubts": ["In HSE06 the program warned of a possible lower state, with a gap or unpaired spins, though true metals can get that warning too. None was searched for.", "In r²SCAN its ρλ differs 22-fold between directions, so a polycrystal's Hall coefficient can lie far from this mean.", "In r²SCAN, LAK, HSE06 and r²SCAN with spin–orbit coupling it conducts so poorly in some direction that the Hall components with the current or the Hall voltage along it, and so their mean, may be numerically unsure."]}, "run_times": ["r²SCAN relaxation of the crystal, with a search for lower electronic states, in our DFT code (20 atoms): 103 s on 32 vCPUs (AMD EPYC).", "r²SCAN Fermi sheets at 295 K, with their orbits in a magnetic field, in our DFT code (20 atoms): 43 s on 16 vCPUs (Intel Xeon).", "r²SCAN Fermi sheets at 0 K, with their orbits in a magnetic field, in our DFT code, 2 runs (20 atoms): 25 to 40 s each on 16 vCPUs (AMD EPYC).", "PBEsol Fermi sheets at 295 K, with their orbits in a magnetic field, in our DFT code (20 atoms): 64 s on 16 vCPUs (Intel Xeon).", "LAK Fermi sheets at 295 K, with their orbits in a magnetic field, in our DFT code (20 atoms): 39 s on 16 vCPUs (Intel Xeon).", "HSE06 Fermi sheets at 295 K, with their orbits in a magnetic field, in our DFT code (20 atoms): 259 s on 16 vCPUs (Intel Xeon).", "r²SCAN with spin–orbit coupling Fermi sheets at 295 K, with their orbits in a magnetic field, in our DFT code (20 atoms): 175 s on 16 vCPUs (Intel Xeon).", "r²SCAN Fermi sheets at 295 K, for the sum over their triangles, in our DFT code (20 atoms): 59 s on 16 vCPUs (AMD EPYC).", "PBEsol Fermi sheets at 295 K, for the sum over their triangles, in our DFT code (20 atoms): 70 s on 16 vCPUs (Intel Xeon).", "LAK Fermi sheets at 295 K, for the sum over their triangles, in our DFT code (20 atoms): 61 s on 16 vCPUs (AMD EPYC).", "HSE06 Fermi sheets at 295 K, for the sum over their triangles, in our DFT code (20 atoms): 325 s on 16 vCPUs (Intel Xeon).", "r²SCAN with spin–orbit coupling Fermi sheets at 295 K, for the sum over their triangles, in our DFT code (20 atoms): 557 s on 16 vCPUs (Intel Xeon).", "r²SCAN Fermi sheets at 0 K, for the sum over their triangles, in our DFT code (20 atoms): 113 s on 16 vCPUs (Intel Xeon)."]}